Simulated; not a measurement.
{"formula": "CaZnOS", "space_group": "Pnma", "property": "phonon spectrum", "method": {"name": "harmonic phonons by finite displacements in r²SCAN", "program": "The DFT code for the forces and phonopy 4.13 for the interpolation, with our own scripts for the force constants and sums", "known_error": "In our tests of r²SCAN on insulators without moments, the highest optical frequency at Γ, without any longitudinal shift, was typically 1.3% from the measured one (91 crystals) and the entropy at 298 K 1.2% (62), with nine in ten within about 6 and 4%, but one soft polar mode was 30% too low."}, "notes": ["The force constants are from frozen waves at 8 distinct wavevectors, on a superlattice that is at least 7 Å across.", "The LO–TO splitting is from Born charges and ε∞ found by perturbation theory with r²SCAN.", "The optical frequencies at Γ are without the shift of the longitudinal modes.", "On a superlattice under 10 Å across the displacements may be off by 5% or more, since it has few of the long waves on which they rest.", "The sums over the modes are given whether or not the crystal survives to each temperature, and leave out anharmonicity and thermal expansion.", "An instability between the calculated wavevectors could be missed, as could a weak one to a uniform strain.", "The Debye temperature is that of a Debye spectrum with the same mean frequency, and can lie far from the usual one, which rests on the sound waves.", "The dispersion's lines are in the reciprocal axes of the conventional cell, and run from Γ up to the wave that doubles the primitive cell. A point with * is interpolated, which is least sure for the lowest branches, and can make a real mode imaginary. At ζ = 0 the longitudinal modes have their shift for that direction. On a superlattice under 10 Å across, a low mode with * can be off by half or more, as one was in our test of HfVGe.", "Wavevectors q are in the reciprocal axes of the conventional cell.", "The remaining notes are on the crystal's structure and ground state.", "The gap in r²SCAN is typically 20 to 30% too narrow, by our tests."], "structure": {"cell": {"a": 5.711, "b": 3.749, "c": 13.141}, "sites": [["Ca", "4c", 0.2479, 0.25, 0.0919], ["Zn", "4c", 0.1608, 0.25, 0.8143], ["O", "4c", 0.3143, 0.25, 0.6849], ["S", "4c", 0.2429, 0.25, 0.4171]], "relaxed_in": "r²SCAN", "starting_structure": "a calculated one from the Open Quantum Materials Database"}, "values": {"has_imaginary_modes": false, "highest_frequency_cm-1": 613, "optical_frequencies_at_gamma_cm-1": [62, 73, 80, 83, 92, 100, 115, 127, 127, 131, 139, 146, 153, 157, 164, 172, 181, 183, 214, 225, 235, 236, 243, 243, 245, 247, 250, 252, 257, 268, 278, 280, 306, 363, 364, 372, 375, 389, 402, 436, 450, 540, 549, 559, 612], "highest_longitudinal_frequency_at_gamma_cm-1": 613, "frequencies_at_zone_boundary_cm-1": {"q = (0, 0, 1/2)": [39, 39, 42, 42, 72, 72, 95, 95, 100, 100, 120, 120, 128, 128, 150, 150, 169, 169, 182, 182, 195, 195, 236, 236, 241, 241, 244, 244, 249, 249, 264, 264, 278, 278, 305, 305, 364, 364, 374, 374, 396, 396, 454, 454, 545, 545, 613, 613], "q = (1/2, 0, 0)": [66, 66, 72, 72, 88, 88, 102, 102, 115, 115, 134, 134, 136, 136, 146, 146, 181, 181, 195, 195, 205, 205, 230, 230, 237, 237, 241, 241, 244, 244, 269, 269, 273, 273, 296, 296, 367, 367, 369, 369, 424, 424, 448, 448, 561, 561, 578, 578], "q = (1/2, 0, 1/2)": [67, 67, 86, 86, 88, 88, 92, 92, 116, 116, 127, 127, 138, 138, 146, 146, 177, 177, 196, 196, 210, 210, 227, 227, 237, 237, 241, 241, 254, 254, 263, 263, 273, 273, 294, 294, 368, 368, 369, 369, 424, 424, 448, 448, 564, 564, 576, 576], "q = (0, 1/2, 1/2)": [92, 92, 96, 96, 106, 106, 119, 119, 125, 125, 149, 149, 158, 158, 165, 165, 167, 167, 193, 193, 220, 220, 225, 225, 262, 262, 263, 263, 267, 267, 289, 289, 301, 301, 314, 314, 378, 378, 396, 396, 415, 415, 424, 424, 535, 535, 542, 542], "q = (0, 1/2, 0)": [95, 95, 98, 98, 101, 101, 117, 117, 125, 125, 150, 150, 157, 157, 164, 164, 170, 170, 193, 193, 220, 220, 225, 225, 259, 259, 266, 266, 267, 267, 290, 290, 301, 301, 314, 314, 378, 378, 396, 396, 415, 415, 424, 424, 535, 535, 542, 542], "q = (1/2, 1/2, 0)": [106, 106, 106, 106, 113, 113, 113, 113, 146, 146, 146, 146, 161, 161, 161, 161, 193, 193, 193, 193, 231, 231, 231, 231, 253, 253, 253, 253, 288, 288, 288, 288, 303, 303, 303, 303, 402, 402, 402, 402, 405, 405, 405, 405, 540, 540, 540, 540], "q = (1/2, 1/2, 1/2)": [107, 107, 107, 107, 113, 113, 113, 113, 146, 146, 146, 146, 161, 161, 161, 161, 194, 194, 194, 194, 230, 230, 230, 230, 253, 253, 253, 253, 288, 288, 288, 288, 303, 303, 303, 303, 402, 402, 402, 402, 405, 405, 405, 405, 540, 540, 540, 540]}, "dispersion_cm-1": {"(ζ, 0, 0)": {"ζ = 0": [0, 0, 0, 62, 73, 80, 83, 92, 100, 115, 127, 127, 131, 139, 146, 153, 157, 165, 174, 181, 183, 214, 225, 235, 236, 243, 243, 245, 247, 250, 257, 269, 278, 280, 283, 329, 363, 364, 372, 375, 389, 436, 450, 460, 540, 559, 574, 612], "ζ = 1/4*": [38, 43, 74, 78, 78, 82, 95, 95, 97, 120, 128, 138, 138, 144, 144, 151, 157, 159, 182, 187, 194, 217, 227, 236, 236, 238, 242, 243, 245, 249, 254, 269, 273, 285, 286, 316, 364, 365, 371, 373, 406, 434, 448, 454, 552, 560, 573, 596], "ζ = 1/2": [66, 66, 72, 72, 88, 88, 102, 102, 115, 115, 134, 134, 136, 136, 146, 146, 181, 181, 195, 195, 205, 205, 230, 230, 237, 237, 241, 241, 244, 244, 269, 269, 273, 273, 296, 296, 367, 367, 369, 369, 424, 424, 448, 448, 561, 561, 578, 578]}, "(0, ζ, 0)": {"ζ = 0": [0, 0, 0, 62, 73, 80, 83, 92, 100, 115, 127, 127, 131, 139, 146, 153, 157, 164, 172, 181, 183, 214, 225, 236, 243, 243, 245, 247, 250, 252, 257, 269, 278, 280, 291, 306, 363, 364, 375, 389, 402, 436, 450, 465, 540, 549, 559, 612], "ζ = 1/4*": [66, 72, 74, 77, 92, 102, 107, 115, 120, 123, 127, 134, 152, 157, 162, 170, 178, 187, 188, 192, 206, 220, 224, 231, 238, 244, 248, 250, 262, 266, 269, 270, 279, 286, 290, 311, 379, 381, 382, 389, 416, 426, 432, 453, 536, 540, 549, 568], "ζ = 1/2": [95, 95, 98, 98, 101, 101, 117, 117, 125, 125, 150, 150, 157, 157, 164, 164, 170, 170, 193, 193, 220, 220, 225, 225, 259, 259, 266, 266, 267, 267, 290, 290, 301, 301, 314, 314, 378, 378, 396, 396, 415, 415, 424, 424, 535, 535, 542, 542]}, "(0, 0, ζ)": {"ζ = 0": [0, 0, 0, 62, 73, 80, 86, 92, 100, 115, 127, 127, 131, 139, 146, 153, 157, 164, 172, 181, 185, 214, 232, 235, 236, 243, 243, 245, 250, 252, 257, 268, 278, 280, 304, 306, 363, 364, 372, 375, 389, 402, 450, 457, 540, 549, 612, 613], "ζ = 1/4*": [20, 22, 37, 55, 60, 87, 88, 99, 102, 104, 116, 127, 130, 135, 148, 152, 159, 174, 177, 180, 185, 208, 235, 236, 236, 243, 243, 244, 249, 251, 259, 267, 278, 280, 304, 306, 363, 364, 373, 375, 391, 400, 451, 456, 542, 547, 612, 613], "ζ = 1/2": [39, 39, 42, 42, 72, 72, 95, 95, 100, 100, 120, 120, 128, 128, 150, 150, 169, 169, 182, 182, 195, 195, 236, 236, 241, 241, 244, 244, 249, 249, 264, 264, 278, 278, 305, 305, 364, 364, 374, 374, 396, 396, 454, 454, 545, 545, 613, 613]}}, "density_of_states": {"bin_width_cm-1": 40, "percent_of_modes": [0, 3, 14, 13, 11, 10, 17, 7, 0, 8, 7, 2, 0, 6, 2, 0]}, "mean_frequency_cm-1": 254, "mean_frequency_by_element_cm-1": {"Ca": 202, "Zn": 167, "O": 413, "S": 234}, "debye_temperature_of_the_mean_frequency_K": 487, "widest_gap_cm-1": 70, "branch_groups": [{"branches": 36, "range_cm-1": [0, 329], "kinetic_energy_percent": {"S": 32, "Zn": 31, "Ca": 31}}, {"branches": 8, "range_cm-1": [363, 465], "kinetic_energy_percent": {"O": 83}}, {"branches": 4, "range_cm-1": [535, 613], "kinetic_energy_percent": {"O": 90}}], "zero_point_energy_meV_per_atom": 47.2, "vibrational_free_energy_meV_per_atom": {"50 K": 47, "100 K": 45, "200 K": 32, "298 K": 10, "600 K": -97, "1000 K": -298}, "vibrational_entropy_J_per_K_mol_atoms": {"50 K": 1.8, "100 K": 7.0, "200 K": 17.4, "298 K": 25.5, "600 K": 41.6, "1000 K": 54.0}, "isochoric_heat_capacity_J_per_K_mol_atoms": {"50 K": 4.2, "100 K": 11.2, "200 K": 18.7, "298 K": 21.6, "600 K": 24.0, "1000 K": 24.6}, "isochoric_specific_heat_at_298_K_J_per_g_K": 0.562, "mean_on_site_force_constant_N_per_m": {"Ca": 112, "Zn": 147, "O": 177, "S": 112}, "rms_displacement_along_one_axis_at_298_K_Å": {"Ca": 0.091, "Zn": 0.093, "O": 0.089, "S": 0.088}, "rms_displacement_along_one_axis_at_0_K_Å": {"Ca": 0.05, "Zn": 0.045, "O": 0.057, "S": 0.051}, "rms_displacement_by_axis_at_298_K_Å": {"Ca": {"a": 0.09, "b": 0.086, "c": 0.098}, "Zn": {"a": 0.092, "b": 0.097, "c": 0.091}, "O": {"a": 0.089, "b": 0.093, "c": 0.087}, "S": {"a": 0.087, "b": 0.084, "c": 0.093}}}, "ground_state": {"method": "r²SCAN", "program": "dft", "energy_above_hull_meV_per_atom": 24, "magnetic_order": "none"}, "notes_on_the_results": {"notes": ["The zone's boundary is listed only where a wave doubles the cell. The softest mode there has 46% of its kinetic energy on Zn, 24% on Ca, 19% on S and 10% on O, and moves the atoms mostly along a.", "The remaining notes are on the crystal's structure and ground state.", "Another structure of this formula, one from the Materials Project in space group P6_3mc, lies 19 meV per atom below the crystal."]}, "run_times": {"this_property": ["r²SCAN single point, 17 runs (16 atoms, 64 k-points): 21 to 37 s each on 4 vCPUs (Intel Xeon), summing to 9.1 min.", "r²SCAN single point, 48 runs (32 atoms, 32 k-points): 14 to 33 s each on 16 vCPUs (Intel Xeon), summing to 19 min.", "r²SCAN DFPT permittivity and Born charges with their ground state (16 atoms, 32 k-points, further k-points of its own for the field's response): 33 s on 16 vCPUs (Intel Xeon).", "phonopy, phonon spectrum and thermal properties from given force constants (16 atoms): 3 s on 4 vCPUs (AMD EPYC).", "phonopy, phonon density of states from given force constants (16 atoms): 2 s on 4 vCPUs (AMD EPYC).", "phonopy, phonon dispersion from given force constants (16 atoms): 2 s on 4 vCPUs (AMD EPYC).", "Together these used 5.8 vCPU-hours."]}}